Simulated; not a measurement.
{"formula": "Fe2GaAl", "space_group": "I4/mmm", "property": "altermagnetism and spin splitting", "method": {"name": "r²SCAN", "program": "dft", "known_error": "Its classing of a given order agreed with a second analysis for all 137 antiferromagnets in our tests, so it is as sure as the calculated order and structure."}, "notes": ["These values belong to the calculated collinear order, which may well not be the real one, and another order would have others.", "The remaining notes are on the crystal's structure and ground state.", "r²SCAN puts the magnetic metals Cr, Fe and Co too low in energy beside many of their compounds, so one that has been made can seem unstable, most of all where that element is among its competing phases.", "r²SCAN can give a metal moments that are too large, or that the real one lacks, and can choose the wrong order."], "values": {"is_altermagnet": false, "largest_spin_moment_within_a_sphere_μB": 2.47}, "structure": {"cell": {"a": 4.397, "c": 5.322}, "sites": [["Fe", "4d", 0, 0.5, 0.25], ["Ga", "2a", 0, 0, 0], ["Al", "2b", 0, 0, 0.5]], "relaxed_in": "r²SCAN", "starting_structure": "a calculated one from the Alexandria database"}, "ground_state": {"method": "r²SCAN", "program": "dft", "energy_above_hull_meV_per_atom": 80, "magnetic_order": "antiferromagnetic"}, "notes_on_the_results": {"notes": ["In the calculated order, spins are parallel out to 2.66 Å, and opposed in all of the Fe–Fe pairs at 3.11 Å and in all at 4.09 Å. The real crystal's pattern can be another.", "It isn't an altermagnet, since a translation takes one spin's atoms to the other's, which makes the two spins' bands the same at every k-point. None of the orders that were searched is one.", "The remaining notes are on the crystal's structure and ground state.", "The crystal's relaxation began in space group Fm-3m with 4 atoms in the primitive cell, and didn't keep that symmetry.", "Another structure of this formula, one built by analogy with a form of Co₂GaAl, in space group P4/mmm, lies 6 meV per atom below the crystal."]}}